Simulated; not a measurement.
{"formula": "C21H21NO", "space_group": "P1", "property": "band gap", "method": {"name": "HSE06, without phonons or spin–orbit coupling, but for the values that name the coupling", "program": "dft", "known_error": ""}, "notes": ["Coordinates of k are in the reciprocal axes of the conventional cell."], "caution": "The crystal's structure or ground state is in some doubt; see the notes after the results.", "structure": {"cell": {"a": 5.475, "b": 7.866, "c": 9.443, "alpha": 82.49, "beta": 76.65, "gamma": 80.11}, "sites": [["C", "1a", 0, 0, 0], ["C", "1a", 0.0979, 0.46, 0.7825], ["C", "1a", 0.1636, 0.0988, 0.3084], ["C", "1a", 0.1549, 0.4185, 0.3084], ["C", "1a", 0.2035, 0.6699, 0.1122], ["C", "1a", 0.2617, 0.9397, 0.4026], ["C", "1a", 0.2556, 0.9359, 0.952], ["C", "1a", 0.3111, 0.4956, 0.1685], ["C", "1a", 0.3554, 0.7736, 0.008], ["C", "1a", 0.4157, 0.1961, 0.4438], ["C", "1a", 0.4459, 0.0028, 0.4783], ["C", "1a", 0.5305, 0.4086, 0.1017], ["C", "1a", 0.5352, 0.3107, 0.4927], ["C", "1a", 0.6942, 0.259, 0.596], ["C", "1a", 0.7041, 0.5741, 0.6358], ["C", "1a", 0.7964, 0.3968, 0.6515], ["C", "1a", 0.8087, 0.6927, 0.692], ["C", "1a", 0.8484, 0.901, 0.1055], ["C", "1a", 0.9948, 0.3424, 0.7248], ["C", "1a", 0.948, 0.7382, 0.1613], ["C", "1a", 1.0052, 0.6359, 0.7657], ["H", "1a", 0.0849, 0.7292, 0.8097], ["H", "1a", 0.1043, 0.8946, 0.4838], ["H", "1a", 0.1331, 0.5016, 0.3965], ["H", "1a", 0.2409, 0.0922, 0.1912], ["H", "1a", 0.2524, 0.4155, 0.8388], ["H", "1a", 0.4033, -0.0286, 0.5967], ["H", "1a", 0.3542, 0.8335, 0.3363], ["H", "1a", 0.3795, 0.0124, 0.8714], ["H", "1a", 0.4974, 0.4467, 0.4554], ["H", "1a", 0.555, 0.7272, 0.9709], ["H", "1a", 0.6034, 0.2821, 0.1484], ["H", "1a", 0.6441, 0.9466, 0.4412], ["H", "1a", 0.5465, 0.6205, 0.5825], ["H", "1a", 0.6422, 0.4591, -0.0005], ["H", "1a", 0.6495, 0.9498, 0.1436], ["H", "1a", 0.7385, 0.83, 0.6796], ["H", "1a", 0.8223, 0.6639, 0.242], ["H", "1a", 0.9568, 0.122, 0.325], ["H", "1a", 1.0671, 0.2053, 0.7332], ["H", "1a", 0.9199, 0.1261, 0.9566], ["H", "1a", 0.9628, 0.4167, 0.2938], ["O", "1a", 0.7545, 0.1054, 0.6427], ["N", "1a", 0.2481, 0.2432, 0.3573]], "relaxed_in": "r²SCAN+rVV10", "starting_structure": "a measured one from the Crystallography Open Database"}, "values": {"band_gap_eV": 3.52, "gap_type": "indirect", "valence_top_at": "zone-boundary point k = (0, 0.5, 0)", "conduction_bottom_at": "zone-boundary point k = (0.5, 0, 0.5)", "least_direct_gap_eV": 3.64, "least_direct_gap_at": "zone-boundary point k = (0, 0.5, 0)", "band_gap_with_spin_orbit_eV": 3.52}, "ground_state": {"method": "r²SCAN+rVV10", "program": "dft", "energy_above_hull_meV_per_atom": 168, "band_gap_eV": 2.77, "magnetic_order": "none"}, "notes_on_the_results": {"notes": ["Spin–orbit coupling doesn't change the gap in r²SCAN on this structure, and so is taken not to change HSE06's.", "The remaining notes are on the crystal's structure and ground state.", "The crystal's relaxation moved far from the starting structure.", "Its volume ends 9% smaller than in the measured structure from which it began. The calculation leaves out thermal and zero-point expansion."]}, "run_times": {"this_property": ["HSE06 single point with band energies (44 atoms, 32 k-points, bands at 5 k-points): 23 s on 32 vCPUs (AMD EPYC).", "r²SCAN single point, 2 runs (44 atoms): 7 s (32 k-points) and 16 s (112 k-points) on 16 vCPUs (AMD EPYC).", "r²SCAN single point with band energies, 3 runs (44 atoms, 32 k-points): from 8 s (bands at 15 k-points) to 25 s (bands at 113 k-points) on 16 vCPUs (AMD EPYC), summing to 53 s.", "r²SCAN+SOC single point with band energies (44 atoms, 32 k-points, with a search for the band edges over many further k-points): 61 s on 16 vCPUs (AMD EPYC).", "Together these used 49 vCPU-minutes.", "Of these, the runs added for a study of the band edges with spin–orbit coupling (methods run: r²SCAN, r²SCAN+SOC) used 37 vCPU-minutes.", "A calculation may also rest on runs that weren't added for it."]}}